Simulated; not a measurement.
{"film": "amorphous In–Ga oxide (In:Ga = 1:1)", "defect": "one H in an oxygen vacancy", "method": "Plane-wave PAW DFT in VASP 6.6.1, with the potentials In_d, Ga_d_GW, Zn, O and H, at 450 eV, in a periodic amorphous cell of about 72 metal atoms, made self-consistent at the one k-point (¼, ¼, ¼). Each run begins with a rough one in PBEsol, which in a charged cell gives a BRMIX warning, as it starts from neutral atoms. Every run is a single point at a structure that r²SCAN relaxed in our DFT code, in a cell that a learned potential had quenched. A defect's structure is a minimum from a search about one site. It needn't be the lowest there, nor its charge the stable one. The cell has one defect for about 100 O, and a uniform background cancels any charge. Its O are matched to the perfect film's by the least movement, which also names any vacant site, and a distance from the defect is from the nearest of that site and its H. r²SCAN and LAK are meta-GGAs, and HSE06 is a screened hybrid. A hyperfine coupling, as ESR or ENDOR sees it, is between the cell's one unpaired electron and a nucleus, with the atoms at rest, scalar relativity and no spin–orbit coupling. It has an isotropic (Fermi contact) part and a dipolar one, and its principal values include both. The core's polarisation is included for O, and left out for the metals. The nuclear g-factors are 5.586 for ¹H, −0.758 for ¹⁷O, 1.231 for ¹¹⁵In, 1.344 for ⁶⁹Ga and 0.350 for ⁶⁷Zn, from PySCF's table. An atom's spin is that within its own sphere, so the atoms' spins add up to less than one, and H's small sphere holds only about 37% of a neutral H atom's. The spread is the share of the atoms over which the spin lies, by the participation ratio of their spins' sizes. The pattern's standard deviation is that in field of all the ESR lines together, resolved splittings included, from the couplings of all the cell's In, Ga and H, taken as those isotopes, over all directions, at a g of 2 and in a much greater field. It isn't one line's width, and where one nucleus gives most of it, ESR may see separate lines. In, Ga and Zn count as bonded to O within 2.65, 2.35 and 2.5 Å, and to H within 2.45, 2.2 and 2.25, and H to O within 1.3. Sites with no such form, which can be most of them, give no value. Two sites that lead to one form count once, and a quantity is over those that have it in all its methods.", "film's_making": "The film is modelled by 8 cubic, periodic and stoichiometric cells of 180 atoms, with no surface and no hydrogen of their own. A learned potential cooled each from a melt, at 10 K/ps from 1,900 to 700 K, at no pressure. r²SCAN relaxed the cells to zero pressure, though a cube keeps a shear stress of about 1 GPa, and aged them: it put a vacancy (neutral, and +2) or a proton at each O, or a hydride beside each metal atom, relaxed, undid that and relaxed again, and kept any form that was over 0.04 eV lower with no O–O or metal–metal bond. A wider search can still find lower ones. A sputtered or ALD film isn't made so, and its structure may differ.", "known_errors": "Such a form is almost never the stable one, and many sites have none. Of about 2,100, 99% lay over the mean of the two neighbouring charges in HSE06, and a neutral H atom by 1.7 to 3.2 eV. In eight small radicals in r²SCAN, each element's largest principal values were on average within 3% of those of PySCF with all electrons. In another, whose spin lies in a p orbital of O, r²SCAN's isotropic part there was 50% too large, and HSE06's 4%. At a Zn with spin in its d shell, the core's term that is left out can exceed the isotropic coupling. In six defects' cells in r²SCAN, four k-points moved the largest isotropic coupling by at most 3%, though in three the gap closed, so a larger cell, which wasn't tried, might not hold the electron so. LAK's and HSE06's values are at r²SCAN's structure, and would differ at their own. No second code has repeated a film.", "lab_check": "Against the largest principal values at ten nuclei, of interstitial Zn in ZnSe, H in CaF₂, muonium in MgO and the radicals ZnH, GaO and InO, HSE06's median miss was 5%, with eight within 30%, which passes our bars of 15% and three quarters. r²SCAN's was 5%, and LAK's 6%. But the only Ga and In among them, in GaO and InO, were 46 and 68% too small in HSE06, 30 and 44% in r²SCAN, and 10 and 12% in LAK. We found no measured coupling of a vacancy, or in a film.", "summary_of": "Hyperfine couplings", "density_g/cm³": 6.02, "cells": 8, "the standard deviation of the whole ESR pattern at charge 0 (with one electron trapped on metals), in mT": {"values": 12, "how_many_of_those_are_of_a_form_that": {"is shallow in r²SCAN, and may ionise in a larger cell": 5, "is a separate and much higher structure": 2, "lies over another that a wider search found at its site": 1}, "mean": {"r²SCAN": 380.8, "LAK": 394.8, "HSE06": 400.5}, "standard_deviation": {"r²SCAN": 278.0, "LAK": 293.7, "HSE06": 296.3}, "least": {"r²SCAN": 95.4, "LAK": 92.5, "HSE06": 96.8}, "most": {"r²SCAN": 784.6, "LAK": 824.3, "HSE06": 857.9}}, "¹H's isotropic coupling at an H that isn't a hydroxyl's at charge 0 (with one electron trapped on metals), in MHz": {"values": 12, "how_many_of_those_are_of_a_form_that": {"is shallow in r²SCAN, and may ionise in a larger cell": 5, "is a separate and much higher structure": 2, "lies over another that a wider search found at its site": 1}, "mean": {"r²SCAN": 41, "LAK": 39, "HSE06": 35}, "standard_deviation": {"r²SCAN": 45, "LAK": 42, "HSE06": 41}, "least": {"r²SCAN": 8, "LAK": 6, "HSE06": 5}, "most": {"LAK": 126}, "mean_by_the_atom's_neighbours,_or_for_a_hydroxyl's_H_by_its_O's": {"In2 (3 values)": {"r²SCAN": 50, "LAK": 48, "HSE06": 44}, "InGa (5 values)": {"r²SCAN": 18, "LAK": 17, "HSE06": 14}}}, "¹¹⁵In's isotropic coupling at the metal with the most spin at charge 0 (with one electron trapped on metals), in MHz": {"values": 7, "how_many_of_those_are_of_a_form_that": {"is a separate and much higher structure": 2, "is shallow in r²SCAN, and may ionise in a larger cell": 2}, "mean": {"r²SCAN": 5556, "LAK": 5775, "HSE06": 5852}, "standard_deviation": {"r²SCAN": 1949, "LAK": 2123, "HSE06": 2128}, "least": {"r²SCAN": 2786, "LAK": 2722, "HSE06": 2937}, "most": {"r²SCAN": 7643, "LAK": 8032, "HSE06": 8359}, "mean_by_the_atom's_neighbours,_or_for_a_hydroxyl's_H_by_its_O's": {"3 O (3 values)": {"r²SCAN": 5062, "LAK": 5271, "HSE06": 5199}, "4 O (4 values)": {"r²SCAN": 5927, "LAK": 6153, "HSE06": 6342}}}, "⁶⁹Ga's isotropic coupling at the metal with the most spin at charge 0 (with one electron trapped on metals), in MHz": {"values": 5, "how_many_of_those_are_of_a_form_that": {"is shallow in r²SCAN, and may ionise in a larger cell": 3, "lies over another that a wider search found at its site": 1}, "mean": {"r²SCAN": 2360, "LAK": 2526, "HSE06": 2442}, "standard_deviation": {"r²SCAN": 784, "LAK": 891, "HSE06": 862}, "least": {"r²SCAN": 1492, "LAK": 1527, "HSE06": 1485}, "most": {"r²SCAN": 3490, "LAK": 3784, "HSE06": 3627}}}